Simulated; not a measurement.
{"subject": "Segregation of Ta to the coincidence interface of Cu(111) with C-terminated 3C-SiC(-1-1-1)", "series": ["Guests at the coincidence interface of Cu(111) with C-terminated 3C-SiC(-1-1-1), in which the guest changes", "Ta at the interfaces of Cu (fcc), in which the other material or the faces that meet changes"], "method": "Plane-wave PAW r²SCAN, at a cutoff of 450 eV, with no spin–orbit coupling, zero-point energy or entropy. The periodic cell has 163 sites and one guest for every 0.72 nm² of the interface, 9.1 Å from its images. Its size is fixed, and its second interface, whose atoms are held, is 14.4 Å away across the Cu. The learned potential PET-MAD proposed forms at the interface from 25 starts. r²SCAN relaxed 7 of those forms, mostly the likeliest to be lowest. The perfect crystal, in a cell of 108 sites, was searched likewise. The starts had the guest both on sites and in holes, and an atom that it replaces goes to the perfect crystal. A guest beside a vacancy wasn't tried, and a large one may lie lower there. Nor was it tried on the sites of the SiC or inside that, where it may lie lower. Relaxations ran to 0.015 eV/Å, looser than the program's default, on 6 k-points with a Gaussian smearing of 0.25 eV. Each energy is a single point on 34 k-points, at a smearing of 0.15 eV, with a search for lower electronic states, extrapolated to no smearing. In those the program solves a few k-points and interpolates to the rest, which isn't its default, and the search's trials take a coarser mesh. The other cells' meshes are about as dense. The other methods are such single points on r²SCAN's lowest structures, scaled to their own volume of Cu: PBEsol (390 eV, lengths × 0.9964) and RPBE (390 eV, lengths × 1.0269). Neighbours are an element's atoms up to 1.25 times as far as its nearest. A segregation energy is a form's energy less that of the guest's lowest form in the perfect crystal, so a negative one means that the interface binds it. Whether the guest would dissolve or precipitate isn't tested.", "known_errors": "In our tests on 6 cases at interfaces, twice the area moved the lowest segregation energy by 0.04 eV on average (8% of the mean size, and at most 0.11 eV), and the change in the work of separation by 0.07 eV on average (8% of the mean size, and at most 0.18 eV). Harder searches on other potentials found a form over 0.05 eV lower, in the bulk or at the interface, in none of 20 random cases, and on the faces in 4 of 20. None of those tests had a compound wire or SiO2. ", "lab_check": "Too few measurements could be compared to pass or fail our segregation energies at interfaces. Against the only one, a loosely measured enthalpy at Al's interface with Al₂O₃, r²SCAN bound the guest too weakly, by 57% of the measured size.", "clean_interface": {"method": "r²SCAN", "surface_cells_of_wire_and_partner": [13, 9], "angle_between_their_shortest_lattice_vectors_deg": 13.9, "wire_strain_percent": 0, "partner_principal_strains_percent": [-1.4, -1.4], "wire_thickness_A": 14.4, "partner_thickness_A": 10.3, "wire_atoms_in_a_full_layer": 13, "wire_atoms_added_at_the_interface": 0, "wires_outer_layers": [{"atoms": 13, "spacing_from_the_partners_first_layer_A": 1.86}], "pairs_across_the_interface": {"Cu-C": {"shortest_A": 1.98, "within_2.5_A": {"pairs_per_nm2": 26.4, "mean_A": 2.25}}, "Cu-Si": {"shortest_A": 2.51, "within_2.92_A": {"pairs_per_nm2": 16.7, "mean_A": 2.69}}}, "work_of_separation_J_m2": 3.07, "work_of_parting_one_layer_within_the_wire_J_m2": 3.39, "found_by": "learned potentials' searches over translations and the number of the wire's atoms, with the lowest forms relaxed in r²SCAN. The orientation and termination were chosen, and the interface was kept sharp."}, "in_the_perfect_crystal": [{"form": "in place of Cu", "r²SCAN": {"site_without_the_guest": {"neighbours": "12 Cu at a mean 2.53 Å", "Voronoi_volume_A3": 11.4}, "guest_to_neighbours_A": {"Cu": [2.59, 2.59, 2.59, 2.59, 2.59, 2.59, 2.59, 2.59, 2.59, 2.59, 2.59, 2.59]}, "guest_Voronoi_volume_A3": 12.3, "largest_move_of_the_host_A": 0.06, "guest_Bader_charge_e": 1.18, "guest_Hirshfeld_moment_muB": 0.0}, "PBEsol": {"guest_Hirshfeld_moment_muB": 0.0}, "RPBE": {"guest_Hirshfeld_moment_muB": 0.0}}], "at_the_interface": [{"form": "in place of Cu, 0.9 Å from the plane", "such_places_per_nm2": 4.17, "r²SCAN": {"site_without_the_guest": {"neighbours": "2 C at a mean 2.37 Å, 9 Cu at a mean 2.54 Å and 3 Si at a mean 3.01 Å", "Voronoi_volume_A3": 11.4}, "guest_off_that_site_A": 0.55, "guest_to_neighbours_A": {"C": [2.17, 2.19, 2.25], "Cu": [2.57, 2.57, 2.61, 2.68, 2.7, 2.75, 2.85, 2.85, 2.91], "Si": [2.71, 2.77, 2.78]}, "guest_Voronoi_volume_A3": 11.6, "largest_move_of_the_host_A": 0.38, "guest_Bader_charge_e": 1.72, "guest_Hirshfeld_moment_muB": 0.0, "segregation_energy_eV": -1.64}, "PBEsol": {"guest_Hirshfeld_moment_muB": 0.0}, "RPBE": {"guest_Hirshfeld_moment_muB": 0.0}}, {"form": "in place of Cu, 0.5 Å from the plane", "such_places_per_nm2": 4.17, "r²SCAN": {"site_without_the_guest": {"neighbours": "1 C at a mean 2.04 Å and 9 Cu at a mean 2.53 Å", "Voronoi_volume_A3": 11.3}, "guest_off_that_site_A": 0.86, "guest_to_neighbours_A": {"C": [2.12, 2.25, 2.32], "Cu": [2.52, 2.61, 2.61, 2.64, 2.7, 2.78, 2.79, 2.87, 2.9], "Si": [2.7, 2.74, 2.88]}, "guest_Voronoi_volume_A3": 11.7, "largest_move_of_the_host_A": 0.72, "guest_Bader_charge_e": 1.7, "guest_Hirshfeld_moment_muB": 0.0, "segregation_energy_eV": -1.22}}, {"form": "in place of Cu, 0.9 Å from the plane", "such_places_per_nm2": 4.17, "r²SCAN": {"site_without_the_guest": {"neighbours": "2 C at a mean 2.39 Å, 9 Cu at a mean 2.53 Å and 1 Si at a mean 2.51 Å", "Voronoi_volume_A3": 11.3}, "guest_to_neighbours_A": {"C": [2.3, 2.33, 2.6], "Si": [2.51], "Cu": [2.52, 2.55, 2.58, 2.61, 2.63, 2.66, 2.66, 2.67, 2.69]}, "guest_Voronoi_volume_A3": 11.7, "largest_move_of_the_host_A": 0.3, "guest_Bader_charge_e": 1.56, "guest_Hirshfeld_moment_muB": 0.0, "segregation_energy_eV": -1.02}}, {"form": "in place of Cu, 1.0 Å from the plane (the tightest site)", "such_places_per_nm2": 1.39, "r²SCAN": {"site_without_the_guest": {"neighbours": "1 C at a mean 1.98 Å and 9 Cu at a mean 2.53 Å", "Voronoi_volume_A3": 11.2}, "guest_to_neighbours_A": {"C": [2.01], "Cu": [2.59, 2.59, 2.59, 2.6, 2.6, 2.6, 2.62, 2.62, 2.62]}, "guest_Voronoi_volume_A3": 12.2, "largest_move_of_the_host_A": 0.1, "guest_Bader_charge_e": 1.4, "guest_Hirshfeld_moment_muB": 0.0, "segregation_energy_eV": -0.52}}, {"form": "in place of Cu, 3.0 Å from the plane (the roomiest site)", "such_places_per_nm2": 4.17, "r²SCAN": {"site_without_the_guest": {"neighbours": "12 Cu at a mean 2.53 Å", "Voronoi_volume_A3": 11.5}, "guest_to_neighbours_A": {"Cu": [2.56, 2.56, 2.57, 2.58, 2.58, 2.59, 2.59, 2.59, 2.6, 2.6, 2.62, 2.64]}, "guest_Voronoi_volume_A3": 12.3, "largest_move_of_the_host_A": 0.08, "guest_Bader_charge_e": 1.19, "guest_Hirshfeld_moment_muB": 0.0, "segregation_energy_eV": -0.21}}, {"form": "in place of Cu, 3.0 Å from the plane", "such_places_per_nm2": 1.39, "r²SCAN": {"site_without_the_guest": {"neighbours": "12 Cu at a mean 2.53 Å", "Voronoi_volume_A3": 11.4}, "guest_to_neighbours_A": {"Cu": [2.58, 2.58, 2.58, 2.58, 2.58, 2.58, 2.58, 2.58, 2.58, 2.6, 2.61, 2.61]}, "guest_Voronoi_volume_A3": 12.2, "largest_move_of_the_host_A": 0.09, "guest_Bader_charge_e": 1.2, "guest_Hirshfeld_moment_muB": 0.0, "segregation_energy_eV": -0.16}}], "lowest_form": {"segregation_energy_eV": {"r²SCAN": -1.64, "PBEsol": -1.67, "RPBE": -1.54}, "agreement": "The methods agree on the sign. In r²SCAN, PBEsol and RPBE the interface binds the guest. They span 0.13 eV, or 8% of the largest."}, "cohesion": {"method": "The cell is parted between its two materials by 13 Å of vacuum, with a dipole correction, and relaxed. The change in the work of separation is the guest's energy on the faces less that in its lowest form at the interface (Rice and Wang's measure), so a positive one strengthens it and a negative one embrittles it. This is ideal brittle parting, with no plasticity, and it matters only as far as the guest gathers there. r²SCAN relaxed 3 of the potential's forms on the faces. The two materials stay joined at the cell's second interface.", "lab_check": "This sort missed its lab check, of the sign of a guest's effect on adhesion. With the guest in the lowest form that counted on either face, r²SCAN (in some cases r²SCAN+rVV10) had the right sign in 12 of 13 cases where it lowers a measured adhesion, and in 6 of 11 where it raises one (3 of 11 before we found values on oxides' faces unsound, and stopped counting them). With the guest kept on the wire's face those were 9 of 13 and 9 of 11. Most of the measurements are loose, and a bare face can be far more reactive than a real one.", "doubts": ["Some of these results are doubtful; see the notes after them."], "with_the_guest_on_the_face_of_the_wire": {"form": "in place of Cu, 1.9 Å beneath the outermost plane of the face of Cu", "r²SCAN": {"site_without_the_guest": {"neighbours": "12 Cu at a mean 2.52 Å", "Voronoi_volume_A3": 11.3}, "guest_to_neighbours_A": {"Cu": [2.55, 2.55, 2.55, 2.58, 2.58, 2.58, 2.58, 2.58, 2.58, 2.66, 2.66, 2.66]}, "guest_Voronoi_volume_A3": 12.3, "largest_move_of_the_host_A": 0.2, "guest_Bader_charge_e": 1.21, "guest_Hirshfeld_moment_muB": 0.0, "change_in_work_function_eV": -0.04, "segregation_energy_eV": -0.25}, "PBEsol": {"guest_Hirshfeld_moment_muB": 0.0}, "RPBE": {"guest_Hirshfeld_moment_muB": 0.0}, "change_in_work_of_separation_eV_per_guest": {"r²SCAN": 1.38, "PBEsol": 1.43, "RPBE": 1.33}, "at_this_coverage": {"r²SCAN": {"J_m2": 0.31, "percent_of_the_clean_work": 10.0}}, "agreement": "The methods agree on the sign. In r²SCAN, PBEsol and RPBE it raises the work of this parting, which isn't the easiest. They span 0.10 eV, or 7% of the largest."}, "with_the_guest_on_the_face_of_the_other_material": {"form": "added, 1.3 Å beyond the outermost plane of the face of SiC", "r²SCAN": {"guest_to_neighbours_A": {"C": [2.01, 2.01, 2.03], "Si": [2.59, 2.6, 2.6]}, "largest_move_of_the_host_A": 0.22, "guest_Bader_charge_e": 1.67, "guest_Hirshfeld_moment_muB": 0.81, "change_in_work_function_eV": -0.44, "segregation_energy_eV": -2.42}, "PBEsol": {"guest_Hirshfeld_moment_muB": 0.47}, "RPBE": {"guest_Hirshfeld_moment_muB": 0.71}, "change_in_work_of_separation_eV_per_guest": {"r²SCAN": -0.78, "PBEsol": -1.38, "RPBE": -0.67}, "at_this_coverage": {"r²SCAN": {"J_m2": -0.17, "percent_of_the_clean_work": -5.7}}, "agreement": "The methods agree on the sign. In r²SCAN, PBEsol and RPBE it lowers the work of separation of the interface. They span 0.71 eV, or 51% of the largest."}, "notes_on_the_results": {"doubts": ["In r²SCAN, PBEsol and RPBE, on the faces, the cell without the guest is magnetic, and the guest can change its moments."]}}, "structure": {"about": "The lowest form at the interface, relaxed in r²SCAN, in Å, from the guest outwards. The interface is normal to z.", "cell": [[8.849, 2.189, 0.0], [-6.32, 6.568, 0.0], [0.0, 0.0, 24.694]], "atoms": "Ta 0.00 0.00 0.00; C -0.35 1.65 1.38; C -1.16 -1.23 1.39; C 1.72 -0.50 1.36; Cu -1.38 -2.10 -0.53; Cu 2.51 -0.06 -0.54; Cu -1.24 2.25 -0.49; Cu 1.29 -2.29 -0.52; Cu 1.29 2.32 -0.50; Si -1.69 0.47 2.07; Cu -2.70 0.08 -0.50; Si 1.39 1.23 2.05; Si 0.52 -1.80 2.05; Cu -0.05 -1.39 -2.48; Cu 1.17 0.79 -2.48; Cu -1.33 0.75 -2.47; C -3.31 0.93 1.38; C 2.61 2.41 1.37; C 0.94 -3.45 1.36; Cu 2.47 -1.43 -2.57; Cu -2.63 -1.40 -2.56; Cu -0.08 3.00 -2.55; Si -0.76 3.39 2.00; Si -2.46 -2.48 2.00; Si 3.46 -1.01 1.98; C -1.59 0.44 3.93; C 1.35 1.18 3.92; C 0.52 -1.75 3.92; Cu -3.82 2.15 -0.50; Cu 3.82 -2.26 -0.54; Si 0.10 -0.05 4.55; Cu 3.68 0.79 -2.58; Cu -1.33 -3.56 -2.57; Cu 1.21 -3.61 -2.59; Cu 2.43 3.01 -2.58; Cu -2.60 2.93 -2.57; Cu -3.91 0.77 -2.58; Cu 1.14 -0.64 -4.59; Cu -0.13 1.53 -4.59; Cu -1.38 -0.65 -4.59; C 4.71 0.22 1.43; C 3.87 -2.72 1.42; Cu 4.94 0.06 -0.55; Si -3.71 2.64 2.01; Si -4.56 -0.28 2.00; C -0.75 3.36 3.90; C -2.43 -2.47 3.90; Cu -5.22 0.04 -0.52; C 3.45 -1.01 3.89; Cu -0.11 -2.82 -4.62; Cu 2.39 1.55 -4.61; Si -2.01 2.16 4.55; Si -2.87 -0.78 4.55; Si 0.94 2.89 4.54; Si -0.75 -2.97 4.54; Si 3.05 0.68 4.54; Si 2.21 -2.24 4.54; Cu -2.65 1.52 -4.61; Cu 4.98 -1.40 -2.56; Cu 3.67 -0.65 -4.63; Cu 2.41 -2.84 -4.63; C -3.70 2.63 3.91; C -4.55 -0.28 3.91; Cu -2.65 -2.83 -4.63; Cu 1.13 3.74 -4.62; Cu -3.92 -0.66 -4.63; C 0.10 -0.05 6.43; Cu -0.16 0.11 -6.66; Cu 6.35 -2.08 -0.53; Cu -6.33 2.31 -0.51; Si -4.96 1.42 4.55; Si 5.15 -1.50 4.52; C -2.00 2.14 6.43; C -2.84 -0.78 6.43; Cu 1.10 -2.07 -6.67; Cu 2.36 0.11 -6.68; C 0.95 2.87 6.43; C -0.74 -2.97 6.43; Cu -5.19 1.54 -4.65; Cu 1.08 2.30 -6.66; Cu -1.43 -2.08 -6.67; C 3.05 0.68 6.42; C 2.21 -2.24 6.43; Cu -1.44 2.29 -6.67; Cu -2.69 0.09 -6.68; Si -6.65 1.92 2.01; C 6.84 -1.98 1.42; Si -0.31 1.65 7.06; Si -1.16 -1.27 7.06; Si 1.79 -0.53 7.06; Cu 4.93 -2.84 -4.62; Si -3.26 0.92 7.06; Cu 3.63 -2.08 -6.69; Si 2.64 2.38 7.06; Si 0.95 -3.46 7.07; C -6.64 1.91 3.91; Cu -3.96 2.29 -6.69; C -4.95 1.41 6.43; Cu 4.89 0.11 -6.69; C 5.16 -1.51 6.41; Cu -5.23 0.10 -6.69; Si 4.74 0.19 7.05; Si 3.90 -2.72 7.06; Cu -0.21 -1.32 -8.72; Cu 1.05 0.87 -8.72; Cu -1.47 0.85 -8.73; C -0.30 1.64 8.95; C -1.15 -1.28 8.95; Cu 2.32 -1.31 -8.73; C 1.79 -0.54 8.95; Cu -0.23 3.05 -8.72; Cu -2.74 -1.34 -8.76; Cu 6.14 -2.08 -6.68; Cu 1.05 -3.52 -8.72; Cu 3.58 0.86 -8.76; Cu 2.31 3.05 -8.73; Cu -1.49 -3.52 -8.73; C -3.23 0.92 8.95; Cu -6.50 2.30 -6.68; C 2.66 2.37 8.95; Cu -2.74 3.05 -8.73; C 0.96 -3.47 8.95; Cu -4.00 0.85 -8.74; Si -1.55 0.42 9.62; Si 0.54 -1.76 9.61; Si 1.39 1.17 9.62; Si 6.85 -2.00 7.06; Cu 4.84 -1.33 -8.76; C 4.76 0.18 8.95; C 3.91 -2.73 8.95; Si -0.73 3.34 9.62; Si -2.41 -2.51 9.60; Si 3.48 -1.02 9.60; Si -4.49 -0.30 9.60; Si -3.67 2.62 9.61; Cu 1.01 -0.55 -10.77; Cu -0.26 1.62 -10.78; Cu -1.51 -0.59 -10.80; Cu -0.27 -2.77 -10.76; Cu 2.28 1.63 -10.80; Cu -2.77 1.60 -10.78; Cu 2.27 -2.75 -10.77; Cu 3.53 -0.55 -10.84; C 6.86 -2.02 8.95; Cu 0.99 3.80 -10.77; Cu -2.80 -2.78 -10.84; Cu -4.03 -0.58 -10.84; Cu -0.33 0.18 11.81; Si -6.62 1.88 9.61; Cu 2.20 0.20 11.78; Cu 0.99 2.35 11.81; Cu -1.59 -2.06 11.82; Cu -2.80 0.20 11.78; Cu 0.91 -1.99 11.91; Cu -5.30 1.61 -10.77; Cu 4.78 -2.77 -10.80; Cu -1.55 2.41 11.81; Cu 3.46 -1.96 11.82; Cu 4.76 0.18 11.64; Cu -4.06 2.41 11.91; Cu -5.30 0.19 11.82; Cu 6.02 -2.04 11.78; Cu -6.60 2.32 11.91"}, "run_times": ["relaxations with the learned potential PET-MAD, which propose the guest's sites, 3 runs (108 to 163 atoms): 107 to 459 s each on 16 vCPUs (AMD EPYC, Intel Xeon).", "r²SCAN relaxation, 7 runs (108 to 163 atoms): 95 to 778 s each on 8 vCPUs (AMD EPYC, Intel Xeon).", "r²SCAN single point, with a search for lower electronic states, in the DFT code, 3 runs (108 to 163 atoms): 354 to 634 s each on 16 vCPUs (AMD EPYC).", "PBEsol stresses of the perfect crystal, for its lattice, in the DFT code (1 atoms): 4 s on 16 vCPUs (AMD EPYC).", "PBEsol single point, with a search for lower electronic states, in the DFT code, 2 runs (108 atoms): 428 to 2,362 s each on 8 vCPUs (AMD EPYC, Intel Xeon).", "RPBE stresses of the perfect crystal, for its lattice, in the DFT code (1 atoms): 5 s on 16 vCPUs (AMD EPYC).", "RPBE single point, with a search for lower electronic states, in the DFT code, 2 runs (108 atoms): 426 to 595 s each on 8 vCPUs (AMD EPYC, Intel Xeon).", "r²SCAN relaxation, 8 runs (163 atoms): 233 to 830 s each on 16 vCPUs (AMD EPYC, Intel Xeon, Intel Xeon 6975P-C).", "r²SCAN single point, with a search for lower electronic states, in the DFT code, 4 runs (163 atoms): 260 to 907 s each on 32 vCPUs (AMD EPYC, Intel Xeon).", "r²SCAN single point, with a search for lower electronic states, in the DFT code, 7 runs (163 to 164 atoms): 36 to 156 s each on one H100.", "PBEsol single point, with a search for lower electronic states, in the DFT code, 4 runs (163 to 164 atoms): 29 to 90 s each on one H100.", "PBEsol single point, with a search for lower electronic states, in the DFT code (163 atoms): 325 s on 16 vCPUs (AMD EPYC).", "RPBE single point, with a search for lower electronic states, in the DFT code, 4 runs (163 to 164 atoms): 31 to 86 s each on one H100.", "RPBE single point, with a search for lower electronic states, in the DFT code (163 atoms): 305 s on 16 vCPUs (AMD EPYC).", "r²SCAN relaxation, 5 runs (163 to 164 atoms): 21 to 93 s each on one H100.", "PBEsol single point, with a search for lower electronic states, in the DFT code (163 atoms): 61 s on one H200.", "RPBE single point, with a search for lower electronic states, in the DFT code (163 atoms): 63 s on one H200."]}